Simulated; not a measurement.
{"formula": "UIr3", "space_group": "Pm-3m", "property": "magnetic ordering temperature, exchange couplings and magnons", "method": {"name": "r²SCAN linear response, with a classical Monte Carlo", "program": "The DFT code and UppASD 6.0.2"}, "notes": ["The spins are turned slightly, with all the electrons free to relax, and the energy is mapped on E = −Σ J e·e over pairs of unit vectors, so a positive J favours parallel spins.", "The response is on a k-mesh of 1,372 points, with 52 empty bands and a smearing of 0.1 eV.", "The Curie–Weiss temperature is much rougher than an ordering temperature, and can have the wrong sign where couplings compete.", "The remaining notes are on the crystal's structure and ground state.", "A partly filled 5f shell has several states in r²SCAN, and a calculation can end in one that is up to 0.1 eV per atom above the lowest, with another gap and another ranking of the magnetic orders. In our tests, r²SCAN's volumes for metals with moments on uranium ran from 4% too small to 7% too large.", "DFT can miss strong correlation in the 5f bands of uranium, so the real states at the Fermi level may be quite different.", "r²SCAN can give a metal moments that are too large, or that the real one lacks, and can choose the wrong order."], "caution": "Some of these results are doubtful; see the notes after them.", "structure": {"cell": {"a": 4.029}, "sites": [["U", "1a", 0, 0, 0], ["Ir", "3c", 0, 0.5, 0.5]], "relaxed_in": "r²SCAN", "starting_structure": "a measured one from the Crystallography Open Database"}, "values": {"curie_temperature_K": null}, "measured": ["Measurements find no magnetic order, from the magnetic susceptibility (quoted by Arko et al., 1975)."], "ground_state": {"method": "r²SCAN", "program": "dft", "energy_above_hull_meV_per_atom": 0, "magnetic_order": "ferromagnetic", "kind_of_order_is_decided_in_this_method": false}, "notes_on_the_results": {"notes": ["Because of the f moments of U, none of the figures below is given as a value.", "In this calculation it is a metal. Its spins are U 0.51 μB, with what they induce around them. The moment on Ir (0.13 μB) counts as induced, and not as a spin. Spin–orbit coupling is left out, and the functional describes the f moments of U badly, so what follows may be far from the truth.", "The chief couplings in meV, each with the first atom's number of such neighbours: U–U −0.49 (6 at 4.03 Å), +6.07 (12 at 5.70 Å), +0.24 (8 at 6.98 Å), +0.87 (6 at 8.06 Å), +0.21 (24 at 9.01 Å).", "All of one atom's couplings add up to: U +80.7 meV. The model fades them out between 7 and 14 Å, and each sum is of the faded ones, though the chief couplings are given whole.", "In the model this order is stable against every small turn, so no spiral, canting or other order lies lower.", "In a classical Monte Carlo (UppASD) it orders at 262 K, against 312 K in mean field. Moments this small change their size as they turn, which the model leaves out, so the temperatures may be wrong by a factor of two or more. The Curie–Weiss temperature is +312 K.", "Magnons, by UppASD's linear spin-wave theory without anisotropy: their band is 407 meV wide, and the stiffness D of ħω = Dq² is 2000 meV Å². That is an exchange stiffness A of 6.2 pJ/m. The higher magnons would be broadened by the electrons' spin flips.", "The remaining notes are on the crystal's structure and ground state.", "The ground state's moments on uranium are the spins alone, without the orbital moments that spin–orbit coupling brings. The real moments on uranium, and their order, may be quite different, and in many such metals they vanish.", "The magnetic order is undecided, since the lowest states are too close to rank with confidence.", "Spin–orbit coupling takes the ground state's largest spin moment from 0.80 to 0.42 μB."]}, "run_times": {"this_property": ["r²SCAN single point (4 atoms, 256 k-points, spin-polarised, light settings): 8 s on 4 vCPUs (AMD EPYC).", "r²SCAN single point with exchange couplings (4 atoms, 1,372 k-points, spin-polarised): 91 s on 16 vCPUs (AMD EPYC).", "UppASD, classical Heisenberg Monte Carlo temperature scan with the model's ground state and spin waves (1 spin and 89 couplings per cell, supercells of some thousands of spins): 35 s on 16 vCPUs (AMD EPYC).", "Together these used 34 vCPU-minutes."]}}